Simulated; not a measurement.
{"formula": "AuAsO4", "space_group": "C2/c", "property": "Seebeck coefficient against doping and temperature", "of": {"carriers": "electrons"}, "method": {"name": "Boltzmann equation at a constant relaxation time, on r²SCAN's bands with spin–orbit coupling", "program": "The DFT code and BoltzTraP2 26.3.1"}, "notes": ["BoltzTraP2 interpolated the bands from 169 k-points that symmetry leaves distinct, and misses further points near the edges by about 1 meV.", "Each mass is that of one parabolic band with as many electrons and the same conductivity or Seebeck coefficient.", "The values without an axis are for grains of all orientations side by side. In so low a symmetry the axes are the conductivity's principal ones, which are found anew at each doping and temperature.", "While one sign of carrier conducts, the coefficient depends on how the relaxation time changes with energy, and not on its length. The second set of values has scattering in proportion to the density of states, which in doped crystals missed measurements by more, nearly always falling short, and sometimes had the wrong sign.", "Doping only moves the Fermi level in the static crystal's bands, which is crude at 10²¹ per cm³. Phonon drag and polarons are left out, and whether the crystal can be so doped or so heated isn't calculated.", "The remaining notes are on the crystal's structure and ground state.", "In our tests on compounds of Rh, Ir, Pd, Pt or Au with oxygen or a halogen, the gap in r²SCAN was typically 30 to 50% narrower than HSE06's, which may itself be too wide."], "caution": "Some of these results are doubtful; see the notes after them.", "values": {"net_doping_per_cm3": [1e+18, 1e+19, 1e+20, 1e+21], "seebeck_coefficient_microvolt_per_K": {"300 K": [-710, -512, -319, -155], "600 K": [-805, -607, -409, -216], "900 K": [-834, -635, -437, -238]}, "seebeck_coefficient_with_scattering_by_density_of_states_microvolt_per_K": {"300 K": [-609, -411, -218, -71], "600 K": [-737, -539, -343, -163], "900 K": [-793, -595, -397, -205]}, "seebeck_coefficient_by_axis_microvolt_per_K": {"best conducting": {"300 K": [-697, -500, -307, -147], "600 K": [-795, -597, -399, -209], "900 K": [-835, -637, -439, -243]}, "second": {"300 K": [-731, -533, -340, -173], "600 K": [-819, -621, -423, -225], "900 K": [-832, -633, -434, -231]}, "third": {"300 K": [-710, -512, -318, -148], "600 K": [-802, -604, -406, -213], "900 K": [-834, -635, -437, -239]}}, "conductivity_over_relaxation_time_1e18_per_ohm_m_s": {"300 K": [0.0068, 0.067, 0.65, 5.2], "600 K": [0.0044, 0.044, 0.43, 4.0], "900 K": [0.0034, 0.034, 0.33, 3.2]}, "conductivity_over_relaxation_time_by_axis_1e18_per_ohm_m_s": {"best conducting": {"300 K": [0.0094, 0.093, 0.89, 6.8], "600 K": [0.0055, 0.055, 0.54, 4.9], "900 K": [0.0041, 0.041, 0.41, 3.9]}, "second": {"300 K": [0.0058, 0.058, 0.57, 5.0], "600 K": [0.0044, 0.044, 0.43, 4.1], "900 K": [0.0035, 0.035, 0.34, 3.3]}, "third": {"300 K": [0.0051, 0.051, 0.49, 4.0], "600 K": [0.0032, 0.032, 0.32, 2.9], "900 K": [0.0025, 0.025, 0.24, 2.3]}}, "fermi_level_above_the_conduction_band_bottom_eV": {"300 K": [-0.15, -0.09, -0.03, 0.04], "600 K": [-0.37, -0.25, -0.13, 0.0], "900 K": [-0.61, -0.43, -0.25, -0.06]}, "conductivity_mass_in_electron_masses": {"300 K": [4.2, 4.2, 4.3, 5.4], "600 K": [6.5, 6.5, 6.5, 7.1], "900 K": [8.4, 8.4, 8.4, 8.9]}, "seebeck_mass_in_electron_masses": {"300 K": [5.4, 5.4, 5.5, 6.4], "600 K": [5.6, 5.6, 5.6, 5.5], "900 K": [4.6, 4.6, 4.6, 4.4]}, "highest_power_factor_over_relaxation_time_1e10_W_per_m_K2_s": {"300 K": 13, "600 K": 18, "900 K": 18}, "doping_at_that_power_factor_per_cm3": {"300 K": 1e+21, "600 K": 1e+21, "900 K": 1e+21}, "seebeck_coefficient_at_that_power_factor_microvolt_per_K": {"300 K": -155, "600 K": -216, "900 K": -238}, "gap_of_these_bands_eV": 2.38}, "structure": {"cell": {"a": 8.031, "b": 5.879, "c": 7.849, "beta": 96.33}, "sites": [["Au", "4c", 0.25, 0.25, 0], ["As", "4e", 0, 0.0658, 0.25], ["O", "8f", 0.0212, 0.2291, 0.0743], ["O", "8f", 0.1808, 0.0861, 0.7826]], "relaxed_in": "r²SCAN", "starting_structure": "a calculated one from the Materials Project"}, "ground_state": {"method": "r²SCAN", "program": "dft", "energy_above_hull_meV_per_atom": 0, "magnetic_order": "none"}, "notes_on_the_results": {"notes": ["The bands have a gap of 2.38 eV, against a gap of 2.37 eV without spin–orbit coupling.", "Within 0.3 eV of their bottom, the conduction bands have minima at a point near k = (0.88, 0, −0.35) (2 valleys). Here k is in the reciprocal axes of the conventional cell. Valleys with a barrier of under 15 meV between them count as one.", "The highest power factor is sought among the dopings of 10¹⁷ to 10²¹ per cm³ that give the coefficient the carriers' own sign, and leave the Fermi level within 0.5 eV of the gap. At 300, 600 and 900 K it is still rising at one of those limits."], "on_the_method": {"known_error": "In our only tests with gaps over 1 eV in r²SCAN, on three oxides and TiCoSb, whose gaps reach 2.2 eV, it fell short of all 14 measured coefficients, typically by a third."}}, "run_times": {"this_property": ["r²SCAN+SOC single point with band energies, 3 runs (12 atoms, 48 k-points): from 9 s (bands at 12 k-points) to 26 s (bands at 125 k-points) on 16 vCPUs (AMD EPYC), summing to 50 s.", "BoltzTraP2, band interpolation and Boltzmann transport (12 atoms, 8 bands, 169 irreducible k-points): 6 s on 4 vCPUs (AMD EPYC).", "BoltzTraP2, band interpolation and search for valleys (12 atoms, 8 bands, 169 irreducible k-points): 3 s on 4 vCPUs (AMD EPYC).", "Together these used 14 vCPU-minutes."]}}